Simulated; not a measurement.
{"formula": "AgRhO2", "space_group": "R-3m", "property": "point defect", "of": {"defect": "C on O's site"}, "method": {"name": "DD-RSH-CAM supercell at one k-point, with the atoms held where r²SCAN left them after a search in PBEsol, and corrected for its size", "program": "VASP 6.6.1, with our DFT code for the band gap and the permittivities, and pydefect 0.10.1 for the correction", "known_error": "Four deep acceptors' levels were 0.4 to 1.2 eV deeper than measured."}, "notes": ["Charges from 0 to −2 were calculated, in a supercell of 72 atoms whose images lie 9.9 Å apart. There, at one mean-value k-point, away from Γ, VASP relaxed eight defect structures with PBEsol, and then, with r²SCAN, the best at each charge that the defect held. A relaxation stops, often at its first step in the second functional, once it is predicted to gain under 4 meV more in the first or 8 meV in the second, and that gain is counted. One that runs out of steps may have up to 50 meV left. The size correction (after Kumagai and Oba) uses a static permittivity of 11.8 to 12.4 by axis.", "VASP then ran DD-RSH-CAM on three of the defect's structures and on the perfect cell, with the atoms held. Those are the states that were stable in r²SCAN or might become so, and the hybrid hasn't tested any other charge. The valence-band top is the perfect cell's highest level, moved by r²SCAN's step from its k-point to the true top, and the gap of 2.4 eV is DD-RSH-CAM's by our DFT code. DD-RSH-CAM's share of exact exchange falls from 100% at short range to 10% at long range, which is the inverse of the crystal's electronic permittivity, and is half way between at 0.3 Å. Where a band edge is made of d levels whose shell isn't full, DD-RSH-CAM's gap can be far too wide: by 1 to 3 eV in the monoxides from MnO to NiO (Liu et al., 2020, J. Phys.: Condens. Matter 32, 015502). In our tests it is 0.7 eV too wide in TiO₂, whose shell is empty, and in LiCoO₂, whose cobalt has no moment, it is 6.5 eV where HSE06 gives 4.2.", "Only the nearest neighbours are listed, so longer bonds may be left out.", "The remaining notes are on the crystal's structure and ground state.", "r²SCAN puts Cu's and Ag's filled d levels too high, so such a compound's gap is typically 0.8 to 1.5 eV too narrow, and can close."], "caution": "Some of these results are doubtful; see the notes after them.", "structure": {"cell": {"a": 3.075, "c": 18.684}, "sites": [["Ag", "3a", 0, 0, 0], ["Rh", "3b", 0, 0, 0.5], ["O", "6c", 0, 0, 0.1126]], "relaxed_in": "r²SCAN", "starting_structure": "a calculated one from the Materials Project"}, "values": {"host_band_gap_eV": 2.42, "stable_charges": [0, -1, -2], "further_charges_may_be_stable": true, "transition_levels": [{"charges": "0/-1", "above_valence_band_eV": 1.39, "below_conduction_band_eV": 1.03}, {"charges": "-1/-2", "above_valence_band_eV": 1.98, "below_conduction_band_eV": 0.44}]}, "ground_state": {"method": "r²SCAN", "program": "our DFT code", "energy_above_hull_meV_per_atom": 0, "magnetic_order": "none"}, "notes_on_the_results": {"notes": ["As the Fermi level rises through the gap, the defect's charge goes from 0 to −1, then −2. (0/−1) lies 1.39 eV above the valence-band top and 1.03 eV below the conduction-band bottom. (−1/−2) lies 1.98 eV above the valence-band top and 0.44 eV below the conduction-band bottom. No positive state was found to be stable in the gap.", "Counting from the valence-band top, the study from r²SCAN's energies, in HSE06's gap of 2.1 eV, has (0/−1) at 1.52 eV; (−1/−2) at 1.91 eV. That puts (0/−1) 0.59 eV and (−1/−2) 0.20 eV below HSE06's conduction-band bottom. Not all of that study's levels are settled.", "At a charge of −2, it has 3 Rh at 1.97 Å and 1 Ag at 2.06 Å, where O had 3 Rh at 2.04 Å and 1 Ag at 2.10 Å. At a charge of −1, with one unpaired electron and 73% of the atoms' spin on three Rh, one Ag and one C, it has 3 Rh at 1.94 Å and 1 Ag at 2.09 Å, where O had 3 Rh at 2.04 Å and 1 Ag at 2.10 Å. At a charge of 0, it has 3 Rh at 1.91 Å and 1 Ag at 2.14 Å, where O had 3 Rh at 2.04 Å and 1 Ag at 2.10 Å.", "At a charge of 0, DD-RSH-CAM leaves a force of 1.2 eV/Å, net of any in the perfect cell, on an atom, so that state might gain up to some tenths of an eV by relaxing.", "This method has missed carriers that trap themselves on low-spin Co in its oxides, so it may miss one on Rh here, and a level near a band edge may in truth be deeper. No run was made at a positive charge, since the search stops where PBEsol shows no level of the defect's own for more holes, so such a state isn't ruled out. Not every starting structure settled in the search for a distortion that traps a hole at a charge of −2, so a lower state at a charge of −1 may have been missed."]}, "run_times": {"this_property": ["Our DFT code, r²SCAN DFPT permittivity and Born charges with their ground state (4 atoms, 400 k-points, further k-points of its own for the field's response): 21 s on 4 vCPUs (AMD EPYC).", "Our DFT code, RPA@r²SCAN dielectric matrix at one q-point with its ground state (4 atoms, 16 k-points, 458 empty bands, 150 eV screening cutoff): 4 s on 4 vCPUs (AMD EPYC).", "Our DFT code, DD-RSH-CAM single point (4 atoms, 432 k-points): 20 s on 16 vCPUs (AMD EPYC).", "Our DFT code, DD-RSH-CAM's screened stand-in single point with band energies (4 atoms, 432 k-points, bands at 4 k-points): 47 s on 16 vCPUs (AMD EPYC).", "Our DFT code, r²SCAN single point (4 atoms, 256 k-points): 4 s on 4 vCPUs (AMD EPYC).", "Our DFT code, HSE06 single point with band energies (4 atoms, 432 k-points, bands at 4 k-points): 52 s on 16 vCPUs (AMD EPYC).", "Our DFT code, r²SCAN single point with band energies (4 atoms, 432 k-points, bands at 4 k-points): 4 s on 4 vCPUs (AMD EPYC).", "Our DFT code, r²SCAN DFPT Γ-point phonons, permittivity and Born charges with their ground state (4 atoms, 400 k-points, further k-points of its own for the field's response): 33 s on 4 vCPUs (Intel Xeon).", "pydefect, finite-size charge corrections, 9 runs: 2 to 3 s each on 4 vCPUs, summing to 24 s.", "Its runs, timed or not, include those on the perfect crystal, and the semilocal search for the defect's structures."]}}